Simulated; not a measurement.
{"property": "binding of a point defect to a dislocation", "host": "Si", "host_structure": "diamond-cubic", "dislocation": "90° Shockley partial", "burgers_vector": "1/6⟨112⟩, 2.22 Å long", "line": "⟨110⟩", "glide_plane": "{111}", "form": "glide set, with the double-period reconstruction", "defect": "Rh in place of Si", "series": ["Substitutes for Si, and its vacancy, at the 90° Shockley partial (double period) in Si, by defect", "Rh in place of Si at the dislocations of Si, by dislocation", "Substitutional Rh at the 90° Shockley partial (double period) in diamond-cubic elements, by host"], "definition": "The defect's energy in the perfect crystal less that at its best place found at the core, each over the same cell without it, so that a positive value means attraction. The defect is defined by the atoms added and removed, and may take any shape. The main value has the Fermi level at the middle of each method's own gap, and on each side the charge that HSE06 makes stable there, among those found. The cores' own bands keep their filling.", "cell": "A periodic cell of 576 atoms, 15.4 Å long along the line, has two straight dislocations of opposite sign, joined by a ribbon of intrinsic stacking fault. Each lies 19 Å from the nearest other, and the cell was strained to cancel its mean stress, except along the line. One dislocation takes the defect.", "method": "Plane-wave PAW DFT in our DFT code, at 0 K, with no vibrations or spin–orbit coupling. Every run has a cutoff of 330 eV (the middle of its fade, and below the program's default for many elements) and Gaussian smearing of 0.01 eV. r²SCAN relaxed the structures, at its own lattice. The values in HSE06 and a dielectric-dependent r²SCAN hybrid (8.5% exact exchange, which is 1/ε∞ in r²SCAN) are single points on those. Each supercell's energy follows our DFT code's search for lower electronic states, magnetic ones included. The reference is a perfect supercell of 576 atoms with the same length along the line. Forces are under 0.02 eV/Å, at the k-point (¼, ¼, ¼). Charged cells have Kumagai and Oba's correction, with r²SCAN's static permittivity (a mean of 11.7), and the two cells are aligned by the potential at the atoms farthest from the cores. A charge counts only where our own test finds its carriers bound to the defect, and not spread through the cell or along a core. A carrier that only a hybrid's own relaxation would trap is missed.", "search": "At the core the learned potential PET-MAD made 79 relaxations, from unlike sites and from random leaps. At each charge of the main search another learned potential relaxed 59 starts. DFT relaxed 14 structures: the lowest of those and some sites picked for their strain or bonding, and at other charges its own lowest and some with a bond opened. The perfect crystal was searched likewise, with 3 in DFT.", "known_errors": "This kind of calculation missed its small check against measurements. In Si, r²SCAN binds neutral O 44% and neutral B 90% more strongly than measured, and neutral Au 53% more weakly, though measurements average over sites. A weaker check of sites, mostly against images of nitride alloys, passed with 9 of 10: in eight cases in GaN, AlN and diamond (four from one experiment) r²SCAN puts the solute on the observed side of the core, as its size alone would, and in GaN it picks the dislocation that gathers more Al, but not the one that gathers more Mg. Binding energies in other hosts, and the charge levels, are unchecked. In 15 repeats, a cell with 1.8 times the atoms changed r²SCAN's binding by 0.025 eV (3%) on average, and by up to 0.08 eV (20%) for a charged dopant in GaAs. In 5, a longer line changed it by 0.016 eV (1%) on average. In 29 random cases, two searches from different seeds, one twice as wide and neither with exchanges of atoms, gave main values within 0.05 eV in 25. For a vacancy and an interstitial in SiC they differed by 0.6 and 0.7 eV (19 and 66%). In 6 cases the energy at some charge differed by over 0.1 eV, so the other charges and the levels are less sure. On 67 bindings in 14 semiconductors, r²SCAN in VASP differed by 0.024 eV (2%) on average, and at most by 0.18 eV (43%), for Cu in InP. That leaves out five in which VASP ended in another spin state, and those in which it gave no value. In 58 tests of r²SCAN, PBEsol and RPBE on small cells, these settings gave forces within 0.5% of those at 600 eV with the default cores.", "charge": {"at_the_core": -1, "in_the_perfect_crystal": 1}, "binding_energy_eV": {"r²SCAN": 0.84, "HSE06": 0.99, "dielectric-dependent r²SCAN hybrid": 0.94}, "agreement": "All find attraction. They span 0.15 eV, or 16% of their mean size.", "by_charge": {"+1": {"r²SCAN at the core": "4 Si at 2.27–2.33 Å, 0.0 μB, and metastable, as freeing carriers to a band gains 0.06 eV", "r²SCAN in the perfect crystal": "4 Si at 2.33 Å, 0.0 μB"}, "0": {"r²SCAN at the core": "5 Si at 2.33–2.73 Å, 1.0 μB", "r²SCAN in the perfect crystal": "4 Si at 2.31–2.33 Å, 1.0 μB", "binding_eV": {"r²SCAN": 0.64, "HSE06": 0.72}}, "−1": {"r²SCAN at the core": "4 Si at 2.27–2.40 Å, 0.0 μB", "r²SCAN in the perfect crystal": "4 Si at 2.29–2.30 Å, 0.0 μB", "binding_eV": {"r²SCAN": 1.22, "HSE06": 1.31}}}, "charge_levels": {"about": "Transitions between the charges that count, in eV above the perfect crystal's valence edge, so with no shallow, hydrogen-like ones. HSE06 has only the charges that r²SCAN makes stable in or near its gap, at the core or in the crystal. The core's are given only within the window in which the clean core stays neutral, as judged by the clean array's bands and by opening a bond to trap two carriers.", "r²SCAN": {"crystal's_gap": 0.77, "in_the_perfect_crystal": {"+1/0": 0.43, "0/−1": 0.72}, "window": [0.07, 0.59], "at_the_core": {"0/−1": 0.14}, "binding_eV_with_the_Fermi_level_at_the_window's_ends": [0.28, 1.09]}, "HSE06": {"crystal's_gap": 1.15, "in_the_perfect_crystal": {"+1/0": 0.59, "0/−1": 0.88}, "window": [0.09, 0.97], "at_the_core": {"0/−1": 0.29}, "binding_eV_with_the_Fermi_level_at_the_window's_ends": [0.23, 1.31]}}, "by_place": {"about": "r²SCAN's binding at each unlike place that it relaxed, with the charge 0 there and in the perfect crystal.", "columns": ["x from the core's middle (Å)", "y", "the clean site's volume (% over the crystal's)", "nearest atoms", "binding (eV)"], "rows": [[1.0, -0.2, 0.8, "5 Si at 2.33–2.73 Å", 0.64], [1.0, -0.3, 0.0, "4 Si at 2.28–2.36 Å", 0.51], [0.0, 0.2, 2.3, "5 Si at 2.24–2.64 Å", 0.47], [2.6, -0.3, 2.6, "4 Si at 2.27–2.37 Å", 0.47], [0.1, 2.7, 6.6, "4 Si at 2.33–2.38 Å", 0.36], [1.0, -3.6, -5.3, "4 Si at 2.26–2.32 Å", 0.24], [-2.3, -3.5, -5.9, "4 Si at 2.26–2.32 Å", 0.18], [10.0, 10.1, 0.1, "4 Si at 2.31–2.32 Å", 0.04, "between the dislocations"]]}, "structures_in_r²SCAN": {"about": "Of the main states. Atoms are given in Å from the guest, with z along the line, and at the core y normal to {111}. The crystal's nearest neighbours are 2.36 Å apart. A Löwdin charge depends on its basis, and suits only a comparison of the two places.", "clean_core": {"period_ang": 7.7, "in_7.70_ang_of_line": {"rings_of_3_4_5_or_7_atoms": {"5": 4, "7": 8}, "atoms_without_their_four_usual_neighbours": {}}, "shortest_and_longest_bonds_ang": {"Si–Si": [2.31, 2.46]}, "least_and_greatest_bond_angle_deg": [94, 134]}, "at_the_core": {"ang_from_the_core's_middle": 0.9, "side": "level with its middle", "clean_site's_Voronoi_volume_percent_over_the_crystal's": 0.8, "clean_site's_neighbours": {"Si": 4}, "electron's_potential_energy_at_the_clean_site_over_the_far_atoms'_eV": -0.13, "nearest_atoms": "4 Si at 2.27–2.40 Å", "ang_off_its_site": 1.52, "host_atoms_that_moved_over_0.3_bonds": 1, "Lowdin_charge_e": 0.18, "moment_added_to_the_cell_muB": 0.0, "charge_correction_eV": 0.07, "atoms": ["Rh 0.00 0.00 0.00", "Si -1.10 0.55 1.91", "Si -0.69 -2.21 -0.21", "Si -1.37 0.56 -1.86", "Si 1.91 -0.25 1.44", "Si 2.82 0.64 -0.53", "Si 1.94 -0.26 -2.59", "Si -0.92 2.96 1.66", "Si 0.24 -3.28 1.66", "Si -0.22 -0.24 -3.69", "Si -0.97 2.94 -2.15", "Si 2.42 -2.52 1.59", "Si -3.49 -0.07 1.69", "Si 0.24 -3.31 -2.11", "Si 2.57 3.02 -0.36", "Si -0.36 -0.23 4.11", "Si 2.40 -2.54 -2.30", "Si -3.62 -0.05 -2.21"]}, "in_the_perfect_crystal": {"nearest_atoms": "4 Si at 2.33 Å", "ang_off_its_site": 0.0, "host_atoms_that_moved_over_0.3_bonds": 0, "Lowdin_charge_e": 0.17, "moment_added_to_the_cell_muB": 0.0, "charge_correction_eV": 0.06, "atoms": ["Rh 0.00 0.00 0.00", "Si -2.19 -0.78 0.00", "Si 0.00 2.33 0.00", "Si 1.10 -0.78 1.90", "Si 1.10 -0.78 -1.90", "Si -1.11 3.12 1.93", "Si -3.32 0.01 1.93", "Si -1.12 3.12 -1.93", "Si 2.23 3.12 0.00", "Si -0.01 0.01 3.84", "Si 3.33 0.01 1.91", "Si -3.32 0.01 -1.93", "Si 3.33 0.01 -1.91", "Si -2.20 -3.15 0.00", "Si 1.10 -3.15 1.91", "Si -0.01 0.01 -3.84", "Si 1.10 -3.15 -1.91"]}}, "run_times": ["r²SCAN relaxation of the host alone in the dipole's cell, with a search for lower electronic states, in our DFT code (576 atoms): 339 s on 32 vCPUs (AMD EPYC).", "a search of a defect's sites and shapes, with the learned potential PET-MAD, 2 runs (576 atoms): 221 to 347 s each on 16 vCPUs (AMD EPYC).", "r²SCAN relaxation of the defect in the dipole's cell, with a search for lower electronic states, in our DFT code, 14 runs (576 atoms): 556 to 2,787 s each on 32 vCPUs (AMD EPYC, Intel Xeon).", "relaxations with a learned potential, and not DFT, 6 runs (576 atoms): 4 to 12 s each on one shared H100.", "r²SCAN relaxation of the host after the guest has left, in the dipole's cell, with a search for lower electronic states, in our DFT code, 2 runs (576 atoms): 581 to 626 s each on 32 vCPUs (AMD EPYC, Intel Xeon).", "HSE06 single point of the defect in the dipole's cell, with a search for lower electronic states, in our DFT code, 3 runs (576 atoms): 57 to 59 s each on one H100.", "HSE06 single point of the host alone in the dipole's cell, with a search for lower electronic states, in our DFT code (576 atoms): 44 s on one H200.", "r²SCAN relaxation of carriers that the clean core traps, in the dipole's cell, with a search for lower electronic states, in our DFT code, 2 runs (576 atoms): 328 to 339 s each on 32 vCPUs (AMD EPYC).", "dielectric-dependent r²SCAN hybrid single point of the defect in the dipole's cell, with a search for lower electronic states, in our DFT code (576 atoms): 72 s on one H100.", "dielectric-dependent r²SCAN hybrid single point of the host alone in the dipole's cell, with a search for lower electronic states, in our DFT code (576 atoms): 54 s on one H200.", "r²SCAN relaxation of the host alone in the perfect supercell, with a search for lower electronic states, in our DFT code (576 atoms): 321 s on 32 vCPUs (AMD EPYC).", "r²SCAN relaxation of the defect in the perfect supercell, with a search for lower electronic states, in our DFT code, 3 runs (576 atoms): 690 to 1,535 s each on 32 vCPUs (AMD EPYC, Intel Xeon).", "HSE06 single point of the defect in the perfect supercell, with a search for lower electronic states, in our DFT code, 3 runs (576 atoms): 50 to 73 s each on one H200.", "HSE06 single point of the host alone in the perfect supercell, with a search for lower electronic states, in our DFT code (576 atoms): 47 s on one H100.", "dielectric-dependent r²SCAN hybrid single point of the defect in the perfect supercell, with a search for lower electronic states, in our DFT code (576 atoms): 66 s on one H200.", "dielectric-dependent r²SCAN hybrid single point of the host alone in the perfect supercell, with a search for lower electronic states, in our DFT code (576 atoms): 56 s on one H200."]}